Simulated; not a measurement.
{"formula": "VRh4Pt2", "space_group": "C2/m", "property": "plasma frequency and Fermi velocity", "method": {"name": "r²SCAN", "program": "The DFT code and BoltzTraP2 26.3.1", "known_error": "In our tests on 28 metals, its plasma frequencies missed the measured ones by 13% in the median and were mostly too high, most of all in the magnets Fe and FeSn, at 1.7 and 2.6 times the measured."}, "notes": ["BoltzTraP2 interpolated the bands from 12389 irreducible k-points. The sums over the Fermi surface are at 300 K, without spin–orbit coupling. The plasma frequency is Drude's, unscreened. All electrons are taken to have one mean free path λ, which isn't calculated. Correlations that make electrons heavier are left out."], "structure": {"cell": {"a": 8.574, "b": 3.83, "c": 6.029, "beta": 97.96}, "sites": [["V", "2a", 0, 0, 0], ["Rh", "4i", 0.1409, 0, 0.4178], ["Rh", "4i", 0.4329, 0, 0.2887], ["Pt", "4i", 0.2884, 0, 0.8609]], "relaxed_in": "r²SCAN", "starting_structure": "a calculated one from the Alexandria database"}, "values": {"plasma_frequency_eV": 4.03, "rms_fermi_velocity_1e5_m_per_s": 3.18, "resistivity_times_mean_free_path_1e-16_ohm_m2": 10.7, "lowest_plasma_frequency_eV": 3.53, "highest_plasma_frequency_eV": 4.34, "resistivity_times_mean_free_path_along_best_axis_1e-16_ohm_m2": 9.35, "resistivity_times_mean_free_path_along_worst_axis_1e-16_ohm_m2": 13.2}, "ground_state": {"method": "r²SCAN", "program": "dft", "energy_above_hull_meV_per_atom": 39, "magnetic_order": "none"}, "notes_on_the_results": {"notes": ["The plasma frequency is 4.34 eV at 15° from a, 4.18 along b and 3.53 at 15° from the normal to the ab plane, with a root mean square of 4.03. On their own k-mesh, these sums have 0.86 states per eV and atom at the Fermi level.", "The resistivity times λ is 9.35 × 10⁻¹⁶ Ω m² at 11° from a, 10.3 along b and 13.2 at 11° from the normal to the ab plane, with a harmonic mean of 10.7."]}, "run_times": {"this_property": ["r²SCAN single point with band energies, 22 runs (7 atoms, 480 k-points): from 10 s (bands at 320 k-points) to 20 s (bands at 1,113 k-points) on 16 vCPUs, summing to 5.5 min.", "BoltzTraP2, band interpolation and Boltzmann transport, 3 runs (7 atoms, 9 bands): from 5 s (216 irreducible k-points) to 12 s (1,614 irreducible k-points) on 4 vCPUs (AMD EPYC), summing to 23 s.", "BoltzTraP2, band interpolation and Boltzmann transport, 2 runs (7 atoms, 9 bands): 43 s (4,450 irreducible k-points) and 9.3 min (12,389 irreducible k-points) on 32 vCPUs.", "Together these used 6.9 vCPU-hours."]}}